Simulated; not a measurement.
{"formula": "Li3SmSb2", "space_group": "P-3m1", "property": "point defect", "of": {"defect": "interstitial Sb"}, "method": {"name": "r²SCAN supercell at one k-point, searched from several starting structures in PBEsol, corrected for its size, and set against HSE06's band edges", "program": "VASP 6.6.1, with our DFT code for the band edges and the permittivity, and pydefect 0.10.1 for the correction", "known_error": "This sort of defect wasn't checked systematically, but donors' levels deeper than 0.1 eV were 0.4 eV from measured ones on average, and anion vacancies' 0.6 eV; formation energies were 0.5 eV off for Schottky and Frenkel pairs, nearly all in halides, and a like calculation of neutral oxygen vacancies was 0.8 eV off; those tests had no host whose gap r²SCAN closes."}, "notes": ["Charges from −1 to −3 were calculated, in a supercell of 54 atoms whose images lie 10.7 Å apart. There, at one mean-value k-point, away from Γ, VASP relaxed ten defect structures with PBEsol, and then, with r²SCAN, the best at each charge that the defect held. A relaxation stops, often at its first step in the second functional, once it is predicted to gain under 4 meV more in the first or 8 meV in the second, and that gain is counted. One that runs out of steps may have up to 50 meV left. The size correction (after Kumagai and Oba) uses a static permittivity of 26 to 29 by axis, from our DFT code's perturbation theory with r²SCAN. That functional gives this crystal next to no gap, so the permittivity is a rough one, from a coarse k-mesh that avoids the points of high symmetry, and with the response to a field in HSE06.", "The remaining notes are on the crystal's structure and ground state.", "Sm is calculated as trivalent, with its 4f electrons held in the core, so their moment and levels are left out. Its PAW file is pslibrary's, regenerated with an added f projector that was set by agreement with VASP.", "The ground state's values with spin–orbit coupling are our DFT code's without it, plus the changes that VASP finds in r²SCAN, since our DFT code can't add it with our PAW files that hold 4f electrons in the core."], "caution": "Some of these results are doubtful; see the notes after them.", "structure": {"cell": {"a": 4.567, "c": 7.279}, "sites": [["Li", "1a", 0, 0, 0], ["Li", "2d", "1/3", "2/3", 0.1463], ["Sm", "1b", 0, 0, 0.5], ["Sb", "2d", "1/3", "2/3", 0.7526]], "relaxed_in": "r²SCAN", "starting_structure": "a calculated one from the Materials Project"}, "values": {"stable_charges": [0, -1], "further_charges_may_be_stable": true, "transition_levels": [{"charges": "0/-1", "above_valence_band_eV": 0.0, "below_conduction_band_eV": 0.07, "kind": "shallow acceptor"}], "formation_energy_with_fermi_level_at_valence_band_top_eV": {"0": 3.36, "-1": 3.37}, "formation_energy_with_fermi_level_in_mid_gap_eV": 3.33, "growth_for_these_energies": {"favours_the_defect": "most", "chemical_potentials_from_elements_at_0_K_eV": {"Sb": 0.0}, "in_equilibrium_with": ["elemental Sb"]}, "opposite_growth": {"chemical_potentials_from_elements_at_0_K_eV": {"Sb": -2.66}, "in_equilibrium_with": ["solid Li₃Sb from the Materials Project", "solid LiSmSb from OQMD"], "adds_to_formation_energy_eV": 2.66}}, "ground_state": {"method": "r²SCAN", "program": "our DFT code", "energy_above_hull_meV_per_atom": 0, "magnetic_order_without_4f_moments": "none"}, "notes_on_the_results": {"notes": ["Aligned by the mean electrostatic potential, HSE06's valence-band top lies 0.13 eV below r²SCAN's, and its conduction-band bottom 0.01 eV below r²SCAN's, whose bands overlap by 0.04 eV with the supercell's settings. Since its bands meet or nearly do, r²SCAN's edges needn't be the same states as HSE06's, so whatever rests on them is rough. Spin–orbit coupling is left out, and may narrow that gap by up to a few tenths of an eV. The 4f electrons of Sm are held in the core, so any band edge, level or trapping that they would bring is left out. Unless it is said below, a deep level stays put while those edges move, so its depth changes by that edge's shift.", "The level (0/−1) is shallow: no supercell had that charge, and a hydrogen-like model with a calculated band mass of 0.23 free-electron masses binds it by under 0.01 eV.", "At a charge of −1, it has 2 Li at 2.81 to 2.86 Å, 2 Sb at 2.81 to 2.92 Å and 4 Sm at 2.85 to 3.93 Å, and one Sb atom has moved 0.7 Å away from it.", "No run was made at a charge of 0, so a deeper state there isn't ruled out. No run was made at a positive charge, since the search stops where PBEsol shows no level of the defect's own for more holes, so such a state isn't ruled out.", "With the Fermi level at the valence-band top, the formation energy is 4.62 eV at a charge of −2 and 5.45 eV at −3. By these runs those charges are never stable, and in a larger cell the defect may not keep them.", "The level (0/−1) lies so near the conduction-band bottom that the charge −1 may not be stable. Only its likeliest places were calculated, so a lower one may have been missed. With so narrow a gap in r²SCAN the bands are far from parabolic, so the band mass is rough, and so is a shallow level's depth. Only the nearest neighbours are listed, so longer bonds may be left out.", "The remaining notes are on the crystal's structure and ground state.", "The ground state's bands, in r²SCAN, touch or overlap only slightly, and that functional can close a real gap."]}, "run_times": {"this_property": ["Our DFT code, r²SCAN single point, 2 runs (6 atoms): 6 s (100 k-points) and 9 s (320 k-points) on 4 vCPUs (Intel Xeon).", "Our DFT code, HSE06 single point (6 atoms, 144 k-points): 17 s on 16 vCPUs (AMD EPYC).", "Our DFT code, r²SCAN single point with band energies (6 atoms, 196 k-points, bands at 4 k-points): 7 s on 4 vCPUs (Intel Xeon).", "Our DFT code, r²SCAN DFPT permittivity and Born charges with their ground state, stopped by an error (6 atoms, 75 k-points): 41 s on 16 vCPUs (Intel Xeon).", "Our DFT code, HSE06 DFPT permittivity and Born charges with their ground state (6 atoms, 75 k-points): 8.2 min on 16 vCPUs (AMD EPYC).", "Our DFT code, r²SCAN DFPT Γ-point phonons with their ground state (6 atoms, 75 k-points): 5.8 min on 4 vCPUs (Intel Xeon).", "pydefect, finite-size charge corrections, 13 runs: 2 to 3 s each on 4 vCPUs, summing to 33 s.", "Its runs, timed or not, include those on the perfect crystal, and any on an element, but not those behind its hull of competing phases."]}}